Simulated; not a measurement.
{"formula": "RbMnP2O7", "space_group": "P2_1/c", "property": "surface energy and band edges", "of": {"face": "(1 0 0)", "termination": "O, with PO at 1.39 Å and 2 O at 2.19 Å beneath it as cut"}, "method": {"name": "r²SCAN+U (U = 1.7 eV on Mn) on a slab, with HSE06 for the band edges that are marked so", "program": "dft", "known_error": "Magnets with a gap are untested, and on ten faces of other crystals ionisation energies were on average 0.8 eV too low in r²SCAN and 0.4 eV off in HSE06, and up to 1.7 and 1.1 too low. No slab in those tests had a U."}, "notes": ["The slab was started in the crystal's magnetic order, and no other was tried at the face.", "The band edges are the crystal's own, and leave out the face's states in the gap.", "The moments are sizes, for each element's outermost atoms, however deep those lie. Each is within a sphere whose radius is about 0.4 of its atom's shortest bond, so a change in that bond at the face changes the value by that alone.", "The cut isn't flat, but goes round some atoms.", "The cut breaks 14.2 Rb–O (2.90 to 3.29 Å) and 4.7 Mn–O (1.96 Å) bonds per nm², for the two new faces together.", "The slab is bare and stoichiometric. A learned potential (PET-OMat) chose its cut and starting positions, from which r²SCAN+U relaxed it, with its middle held. A reconstruction may have been missed.", "The remaining notes are on the crystal's structure and ground state.", "In our tests on oxides, the gap in r²SCAN with a U missed measured ones by 0.5 eV on average, and was about as often too wide as too narrow.", "r²SCAN+U can choose the wrong magnetic order, or give one to a crystal that really has none."], "caution": "Some of these results are doubtful; see the notes after them.", "values": {"surface_energy_J_per_m2": 0.76, "ionisation_energy_eV": 9.04, "electron_affinity_eV": 7.53, "ionisation_energy_hse06_eV": 10.34, "electron_affinity_hse06_eV": 7.21, "gap_at_face_eV": 0.91, "filled_surface_states_above_valence_top_eV": 0.61, "tensile_surface_stress_averaged_over_directions_N_per_m": 0.5, "outer_atoms_move_out_from_slab_middle_A": {"O": -0.08}, "moment_within_spheres_of_topmost_atoms_μB": {"Mn": 3.33}, "their_moment_within_spheres_in_the_crystal_μB": {"Mn": 3.38}}, "structure": {"cell": {"a": 7.395, "b": 9.727, "c": 8.714, "beta": 105.44}, "sites": [["Rb", "4e", 0.1815, 0.1874, 0.0436], ["Mn", "4e", 0.2363, 0.6008, 0.2567], ["P", "4e", 0.131, 0.5952, 0.8312], ["P", "4e", 0.4341, 0.6311, 0.69], ["O", "4e", 0.0121, 0.5029, 0.2732], ["O", "4e", 0.0868, 0.7381, 0.7544], ["O", "4e", 0.1441, 0.5922, 0.0038], ["O", "4e", 0.3259, 0.6038, 0.5218], ["O", "4e", 0.3298, 0.5497, 0.805], ["O", "4e", 0.3653, 0.0758, 0.7625], ["O", "4e", 0.4447, 0.7173, 0.2439]], "relaxed_in": "r²SCAN+U (U = 1.7 eV on Mn)", "starting_structure": "a calculated one from the Materials Project", "slab": {"atoms": 132, "thickness_A": 21.4, "surface_cell": {"a": 8.71, "b": 9.73, "gamma": 90.0}}}, "ground_state": {"method": "r²SCAN+U", "program": "dft", "energy_above_hull_meV_per_atom": 0, "magnetic_order": "antiferromagnetic"}, "notes_on_the_results": {"notes": ["In HSE06 the crystal and the slab may have their open shells in different states, so its band edges are less sure.", "The surface stress isn't converged with thickness: a thinner slab gives 0.8 N/m.", "In the slab's middle, the orbitals that have a U started from the crystal's own filling. Near its faces they went on from a thinner slab's, which had started from that too. The free atoms were slightly shaken. Some or all of the outer Mn ions ended in another filling than the crystal's. The outer ions' other fillings weren't searched, and one may lie lower."]}, "run_times": {"this_property": ["The learned potential PET-OMat, first guess at the structure, which DFT may not use (44 atoms): 17 s on 4 vCPUs (AMD EPYC).", "The learned potential PET-OMat, screening and relaxations of candidate slabs, 4 runs: from 4.2 min (at most 96 atoms, 1 face) to 17 min (at most 200 atoms, 7 faces) on 16 vCPUs, summing to 42 min.", "r²SCAN+U relaxation in a fixed cell, 11 runs (spin-polarised): from 72 s (44 atoms, 30 k-points, 7 steps) to 7.2 min (132 atoms, 9 k-points, cell with vacuum, 8 steps) on 16 vCPUs, summing to 40 min.", "r²SCAN+U single point, 14 runs (spin-polarised): from 29 s (44 atoms, 3×3×3 k-mesh) to 7.8 min (132 atoms, 12 k-points, cell with vacuum) on 16 vCPUs, summing to 30 min.", "r²SCAN+U single point with band energies, 4 runs (spin-polarised): from 24 s (44 atoms, 20 k-points, bands at 1 k-point) to 8.8 min (132 atoms, 12 k-points, bands at 17 k-points, cell with vacuum) on 16 vCPUs (AMD EPYC), summing to 22 min.", "HSE06 single point with band energies (44 atoms, 20 k-points, bands at 2 k-points, spin-polarised): 3.4 min on 32 vCPUs (Intel Xeon).", "HSE06 single point, 2 runs (88 atoms, 4 k-points, spin-polarised, cell with vacuum): 2.8 to 3.0 h each on 32 vCPUs (Intel Xeon).", "HSE06 single point, unfinished (88 atoms, 4 k-points, spin-polarised, cell with vacuum): 5.0 h on 32 vCPUs (Intel Xeon).", "Together these used 381 vCPU-hours.", "These runs were for 3 cuts of its faces together."]}}